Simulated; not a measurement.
{"formula": "Sc5AsSe5", "space_group": "C2/m", "property": "orbital make-up of the electronic states", "method": {"name": "r²SCAN, with Löwdin's projections of the states", "program": "our DFT code", "known_error": "In our tests on 61 crystals, our DFT code and VASP agreed within 0.05 eV on a centre and 1 point on a share nine times in ten, but another choice of orbitals often changes a share by 10 to 60% of itself, and typically moves a centre by 0.1 eV, or by 0.3 for an early metal's d and 0.7 for a metal's p."}, "notes": ["Our DFT code projects the states on free atoms' orbitals, made orthogonal by Löwdin's method, and our own script averages over energy, so counts and shares are approximate.", "A shell's centre is the mean energy of the middle 80% of its filled states, over all its element's atoms, and its marks are the means around their 10% and 90% points. Its count includes its share of the bonds, so a formally empty shell has one too.", "Energies are from the Fermi level, and states are counted down to −17 eV. A shell may have gaps between its marks, so its centre is a mean and needn't be a level. Weight in a distant band can pull a mark far out, and the centre too.", "Densities of states are of both spins, and are converged to about 5%, except beside narrow peaks and in dips. Those at the Fermi level are averaged over about 0.1 eV, so beside a steep edge they take in its tail.", "The rest of the states lies in shells that aren't named, such as most elements' outer s, or in no orbital, as between the atoms. Most metals' empty p shells aren't projected on, so their neighbours' counts and shares take in part of that weight.", "The d shell of Sc is wide enough to take in part of the neighbours' states, so its weight in the filled states and at the Fermi level can be too high.", "These states are calculated without spin–orbit coupling, which would split Se 4p."], "values": {"filled_shells": {"Sc 3d": {"electrons_per_atom": 1.8, "centre_eV": null, "lower_mark_eV": null, "upper_mark_eV": -0.4}, "As 4s": {"electrons_per_atom": 1.6, "centre_eV": -11.72, "lower_mark_eV": -11.8, "upper_mark_eV": -11.0}, "As 4p": {"electrons_per_atom": 4.1, "centre_eV": -3.52, "lower_mark_eV": -5.5, "upper_mark_eV": -2.5}, "Se 4p": {"electrons_per_atom": 4.8, "centre_eV": -4.26, "lower_mark_eV": -5.7, "upper_mark_eV": -2.6}}, "states_at_the_fermi_level_per_eV_per_atom": 0.34, "mean_states_per_eV_per_atom_in_ranges_from_the_fermi_level": {"−1.5 to 0 eV": 0.12, "−0.3 to 0 eV": 0.29, "0 to 0.3 eV": 0.37, "0 to 1.5 eV": 0.89}, "shares_at_the_fermi_level_percent": {"Sc 3d": 87, "Se 4p": 7, "As 4p": 1, "the rest": 5}, "states_at_the_fermi_level_per_eV_per_atom_of_its_element": {"Sc 3d": 0.65, "As 4s": 0.002, "As 4p": 0.056, "Se 4p": 0.05}}, "structure": {"cell": {"a": 12.175, "b": 5.445, "c": 7.668, "beta": 108.36}, "sites": [["Sc", "2a", 0, 0, 0], ["Sc", "4i", 0.3379, 0, 0.6681], ["Sc", "4i", 0.3402, 0, 0.1714], ["As", "2b", 0, 0.5, 0], ["Se", "2d", 0, 0.5, 0.5], ["Se", "4i", 0.1686, 0, 0.334], ["Se", "4i", 0.1694, 0, 0.8357]], "relaxed_in": "r²SCAN", "starting_structure": "a calculated one from the Alexandria database"}, "ground_state": {"method": "r²SCAN", "program": "our DFT code", "energy_above_hull_meV_per_atom": 0, "magnetic_order": "none"}, "notes_on_the_results": {"notes": ["Part of Sc 3d lies far down, among the s bands, which pull its lower mark down to −8.9 eV, and can pull its centre too, which comes out at −3.54 eV, so neither is given as a value.", "Within 1.5 eV of the Fermi level the density of states, per eV and atom and averaged over about 0.1 eV, is highest (1.87) at the upper end of that range. Unaveraged, it is under 0.002, as in a gap or a very light band, from about −1.58 to −1.03 eV."]}, "run_times": {"this_property": ["Our DFT code, r²SCAN single point with density of states (11 atoms, 245 k-points, 1,521-point k-mesh for the density of states): 38 s on 16 vCPUs (AMD EPYC)."]}}